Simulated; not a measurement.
{"material": "amorphous La₅₉Hf₄₁ oxide", "family": "amorphous high-κ oxides", "design": {"base": "La", "second": "Hf", "second_percent": 41, "third": null, "third_percent": 0, "fourth": null, "fourth_percent": 0, "nitrogen": 0}, "nominal_atomic_percent": {"Hf": 15.16, "La": 21.81, "O": 63.03}, "method": "One cell of this glass, which learned potentials quenched from the melt and DFT then relaxed. One cell's values scatter about the glass's. Springs kept the hot anions from pairing. So fast a quench leaves more disorder than a real glass has, and the composition may really crystallise or unmix. VASP then calculated the cells in r²SCAN+rVV10 at one k-point, without spin. A cell counts as relaxed if no force is over 0.15 eV/Å. A learned potential proposes how the ions follow a strain or a field, and directions in which it slides are pinned. That can leave one cell's modulus a fifth too high. The moduli are Voigt's averages, an upper bound. Neighbours are counted within 1.32 times the cation's usual distance to its three nearest anions, and their means are over the cations. The mean bond length averages each kind of bond's median. The formation energy is from the elements' crystals and molecules, whose runs had their own cutoff and k-meshes, with no correction. The electrons' responses are plain r²SCAN's. The spectrum is of independent electrons on a finer mesh, with the empty bands raised by HSE06's shift. Tauc's line is fitted where α is 30,000 to 200,000 per cm, and no gap is given where it ends well below the cells' lowest transitions. The index is at 633 nm, from ε∞ in a finite field, with that spectrum's dispersion.", "check_against_measurements": {"summary": "Against measurements on dense films and bulk glasses of oxides and oxynitrides, this method's mean error, and its root-mean-square error in a change, were: density 1% low and 5% (45 cases); Young's modulus 18% low and 21% (29 cases); index 1% high and 3% (34 cases); dielectric constant κ 3% low and 37% (76 cases); Tauc gap 13% low and 23% (31 cases, and 1 with no value). Over amorphous materials of all sorts, they were 1% high and 2% for 50 bond lengths, and 1% high and 13% for 53 coordination numbers. No formation energy or thermal conductivity was compared.", "properties": {"density": {"bar": "met", "least_change_taken_as_resolved": "12%"}, "Young's modulus": {"bar": "missed, with an error in a change of 21% (23% among films), against a bar of 11% and 64% for predicting no change", "least_change_taken_as_resolved": "26%"}, "refractive index": {"bar": "missed, with an error in a change of 4.1% among films, against a bar of 3.5% and 19% for predicting no change", "least_change_taken_as_resolved": "7%"}, "dielectric constant κ": {"bar": "missed, with an error in a change of 37% (45% among films), against a bar of 15% and 90% for predicting no change", "least_change_taken_as_resolved": "57%"}, "Tauc gap": {"bar": "missed, with an error in a change of 23%, against a bar of 9% and 39% for predicting no change", "least_change_taken_as_resolved": "26%"}, "mean bond length": {"bar": "missed, with an error in a change of 2.7% among films, against a bar of 2% and 22% for predicting no change", "least_change_taken_as_resolved": "4%"}, "mean coordination number": {"bar": "missed, with an error in a change of 13% (15% among films), against a bar of 10% and 69% for predicting no change", "least_change_taken_as_resolved": "17%"}}}, "known_limit": "In the comparison with measurements, five of nine films with much La or Zr had a calculated κ of 1.6 to 1.8 times the measured one, though two of LaLuO₃ had a third too little. So a rise in κ that comes from adding either may not be real.", "atoms_in_the_cell": {"Hf": 15, "La": 22, "O": 63}, "density_g_per_cm3": 7.414, "youngs_modulus_gpa": 94.091, "mean_coordination": 6.514, "mean_bond_length_angstrom": 2.347, "formation_energy_ev_per_atom": -3.724, "static_dielectric_constant": 25.786, "refractive_index": 2.071, "tauc_gap_ev": 5.245, "bulk_modulus_gpa": 90.764, "shear_modulus_gpa": 35.447, "electronic_dielectric_constant": 4.16, "hse06_gap_between_levels_at_gamma_ev": 4.924, "failures": [], "structure_from_the_learned_potential": {"cubic_cell_side_angstrom": 11.483, "positions_angstrom": {"Hf": [[1.598, 5.918, 8.553], [7.991, 4.637, 9.723], [4.51, 3.804, 7.804], [1.377, 4.157, 5.498], [7.249, 10.314, 0.746], [0.537, 0.471, 4.702], [8.118, 6.774, 1.489], [4.738, 7.056, 9.727], [3.384, 4.972, 1.325], [7.576, 3.674, 6.469], [0.469, 3.252, 2.612], [1.803, 8.095, 10.986], [7.611, 8.308, 4.634], [9.297, 4.68, 3.795], [4.463, 10.61, 10.771]], "La": [[10.171, 6.805, 6.764], [11.085, 5.4, 0.007], [10.034, 9.999, 2.659], [7.402, 1.374, 8.953], [1.559, 7.29, 3.329], [7.844, 8.019, 9.173], [5.784, 5.392, 3.769], [1.756, 10.843, 1.676], [10.447, 10.491, 10.091], [10.981, 2.875, 8.314], [4.772, 8.078, 1.643], [5.702, 10.182, 7.232], [7.798, 1.183, 4.005], [4.522, 10.497, 4.151], [2.727, 0.904, 7.242], [4.153, 2.407, 4.434], [9.422, 10.369, 6.464], [3.988, 7.204, 6.266], [2.143, 2.301, 10.596], [5.478, 2.165, 0.853], [1.478, 9.368, 7.794], [9.567, 2.027, 0.445]], "O": [[8.812, 6.061, 8.445], [8.259, 0.206, 1.715], [5.546, 4.256, 5.982], [3.566, 0.662, 0.261], [3.501, 6.596, 11.472], [0.71, 1.3, 2.802], [3.998, 10.769, 8.877], [0.369, 10.94, 6.475], [3.901, 2.259, 8.828], [7.092, 10.28, 4.833], [4.675, 3.79, 2.465], [6.299, 0.091, 10.883], [8.635, 6.326, 11.111], [0.244, 2.929, 0.632], [7.361, 2.929, 10.96], [1.179, 4.268, 9.656], [0.493, 6.87, 9.932], [11.053, 11.093, 0.781], [10.303, 8.945, 8.083], [9.934, 0.138, 4.422], [5.454, 7.908, 8.05], [3.028, 3.245, 6.469], [0.771, 7.969, 1.219], [2.15, 3.369, 3.767], [5.453, 10.272, 1.62], [3.195, 9.376, 0.264], [2.411, 5.883, 5.191], [9.752, 5.718, 2.048], [1.085, 7.316, 7.088], [3.67, 6.353, 2.777], [6.296, 6.105, 1.551], [3.08, 9.042, 3.024], [3.532, 9.38, 6.237], [6.322, 5.927, 9.85], [7.803, 8.695, 2.14], [9.663, 8.61, 4.641], [1.116, 9.714, 10.114], [9.561, 1.114, 9.74], [1.06, 1.208, 8.896], [4.863, 0.601, 6.169], [9.843, 2.981, 2.776], [8.753, 3.344, 8.157], [2.629, 0.475, 4.623], [7.757, 10.607, 8.224], [3.687, 5.531, 8.341], [2.814, 7.718, 9.129], [7.528, 3.61, 4.195], [9.805, 3.919, 10.435], [6.439, 3.665, 8.317], [9.117, 4.857, 5.822], [0.608, 10.13, 3.54], [7.895, 8.162, 6.566], [5.612, 8.696, 10.723], [8.581, 9.406, 11.027], [11.356, 4.728, 4.148], [0.491, 2.237, 5.856], [7.747, 1.726, 6.313], [1.441, 5.003, 1.681], [7.956, 6.378, 3.715], [0.402, 4.858, 7.198], [3.881, 3.598, 11.449], [5.592, 7.772, 4.515], [5.568, 1.14, 3.155]]}}, "structure_relaxed_by_dft": {"cubic_cell_side_angstrom": 11.472, "positions_angstrom": {"Hf": [[1.603, 5.92, 8.548], [7.986, 4.62, 9.725], [4.508, 3.81, 7.797], [1.371, 4.148, 5.494], [7.226, 10.297, 0.735], [0.533, 0.452, 4.677], [8.108, 6.765, 1.49], [4.726, 7.051, 9.73], [3.385, 4.973, 1.344], [7.573, 3.666, 6.462], [0.466, 3.263, 2.608], [1.784, 8.084, 10.985], [7.601, 8.288, 4.622], [9.291, 4.67, 3.791], [4.449, 10.595, 10.783]], "La": [[10.172, 6.794, 6.754], [11.066, 5.395, 0.002], [10.023, 9.964, 2.628], [7.4, 1.378, 8.942], [1.553, 7.295, 3.335], [7.821, 7.982, 9.148], [5.787, 5.384, 3.775], [1.748, 10.844, 1.659], [10.41, 10.451, 10.062], [10.966, 2.892, 8.317], [4.772, 8.074, 1.657], [5.67, 10.195, 7.261], [7.799, 1.177, 4.007], [4.515, 10.497, 4.144], [2.712, 0.917, 7.235], [4.153, 2.412, 4.439], [9.396, 10.34, 6.44], [3.957, 7.208, 6.257], [2.161, 2.311, 10.584], [5.485, 2.155, 0.861], [1.481, 9.371, 7.794], [9.592, 1.991, 0.45]], "O": [[8.83, 6.04, 8.447], [8.231, 0.212, 1.699], [5.536, 4.258, 5.98], [3.546, 0.665, 0.276], [3.49, 6.594, 0.009], [0.71, 1.309, 2.794], [3.964, 10.761, 8.885], [0.375, 10.933, 6.457], [3.914, 2.262, 8.823], [7.121, 10.271, 4.834], [4.689, 3.788, 2.467], [6.292, 0.085, 10.838], [8.608, 6.285, 11.104], [0.272, 2.933, 0.628], [7.362, 2.914, 10.968], [1.186, 4.27, 9.638], [0.477, 6.871, 9.913], [11.02, 11.11, 0.766], [10.317, 8.928, 8.06], [9.932, 0.129, 4.387], [5.438, 7.92, 8.055], [3.017, 3.25, 6.472], [0.725, 7.973, 1.216], [2.156, 3.387, 3.746], [5.414, 10.291, 1.582], [3.174, 9.36, 0.27], [2.421, 5.863, 5.182], [9.739, 5.693, 2.036], [1.149, 7.315, 7.059], [3.687, 6.34, 2.795], [6.286, 6.101, 1.542], [3.074, 9.046, 3.027], [3.527, 9.398, 6.238], [6.321, 5.927, 9.814], [7.747, 8.686, 2.152], [9.663, 8.575, 4.623], [1.103, 9.712, 10.122], [9.553, 1.096, 9.72], [1.057, 1.231, 8.883], [4.862, 0.636, 6.18], [9.834, 2.973, 2.772], [8.737, 3.345, 8.155], [2.642, 0.468, 4.56], [7.756, 10.576, 8.22], [3.687, 5.537, 8.342], [2.805, 7.708, 9.15], [7.524, 3.596, 4.21], [9.805, 3.892, 10.419], [6.437, 3.661, 8.31], [9.109, 4.852, 5.823], [0.601, 10.105, 3.528], [7.9, 8.118, 6.558], [5.604, 8.69, 10.73], [8.584, 9.36, 11.056], [11.341, 4.753, 4.152], [0.501, 2.229, 5.827], [7.76, 1.711, 6.321], [1.437, 5.02, 1.681], [7.953, 6.369, 3.701], [0.404, 4.866, 7.185], [3.884, 3.601, 11.449], [5.591, 7.778, 4.5], [5.567, 1.136, 3.158]]}}, "run_times": ["melt and quench on the learned potential PET-MAD-S 1.6 (with VASP's single points, to correct its pressure), 5 runs (100 atoms): 4,821 to 12,018 s each on 4 vCPUs (AMD EPYC, Intel Xeon).", "r²SCAN+rVV10 relaxation in VASP, 6 runs (100 to 103 atoms): 578 to 1,231 s each on 16 vCPUs (AMD EPYC, Intel Xeon).", "r²SCAN response to a field in VASP, 4 runs (100 to 103 atoms): 1,911 to 3,704 s each on 16 vCPUs (Intel Xeon).", "r²SCAN+rVV10 force constants in VASP, 4 runs (100 to 103 atoms): 1,093 to 2,779 s each on 16 vCPUs (AMD EPYC, Intel Xeon).", "r²SCAN+rVV10 elastic constants in VASP, 6 runs (100 to 103 atoms): 1,703 to 6,349 s each on 16 vCPUs (AMD EPYC, Intel Xeon).", "HSE06 levels in VASP, 4 runs (100 to 103 atoms): 337 to 788 s each on 16 vCPUs (AMD EPYC, Intel Xeon).", "r²SCAN optical spectrum in VASP, 4 runs (100 to 103 atoms): 1,047 to 1,481 s each on 16 vCPUs (AMD EPYC, Intel Xeon).", "melt and quench on the learned potential PET-MAD-S 1.6 (103 atoms): 7,863 s on 4 vCPUs (Intel Xeon)."]}